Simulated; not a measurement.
{"formula": "KGeH2F8", "space_group": "P-1", "property": "refractive index and optical absorption", "method": {"name": "r²SCAN by independent particles, moved to HSE06's gap, without excitons, local fields, phonons or spin–orbit coupling", "program": "dft", "known_error": "We have no test on magnets, and in our tests on 54 other crystals with direct gaps over 1.2 eV, it missed the refractive index measured below the gap by 3% on average."}, "notes": ["The onsets share the error of HSE06's gap. We have no test on such magnets, and in our tests on 44 magnetic insulators of 3d metals HSE06 missed the measured gap by 0.7 eV on average.", "Coordinates of k are in the reciprocal axes of the conventional cell.", "The remaining notes are on the crystal's structure and ground state.", "Where the moments lie on non-metals, the gap in r²SCAN can be far narrower than a hybrid functional's.", "r²SCAN can choose the wrong magnetic order, or give one to a crystal that really has none."], "caution": "Some of these results are doubtful; see the notes after them.", "structure": {"cell": {"a": 5.101, "b": 4.752, "c": 6.83, "alpha": 83.76, "beta": 90.35, "gamma": 76.43}, "sites": [["K", "1a", 0, 0, 0], ["Ge", "1g", 0, 0.5, 0.5], ["H", "2i", 0.4518, 0.1931, 0.2887], ["F", "2i", 0.048, 0.5217, 0.7535], ["F", "2i", 0.1091, 0.8523, 0.4264], ["F", "2i", 0.3402, 0.3081, 0.4866], ["F", "2i", 0.5009, 0.1304, 0.1638]], "relaxed_in": "r²SCAN", "starting_structure": "a calculated one from the Alexandria database"}, "values": {"refractive_index_at_long_wavelengths": 1.46, "electronic_permittivity": 2.14, "refractive_index_at_589_nm": 1.53, "refractive_index_at_589_nm_by_polarisation": {"at 51° from a": 1.38, "at 42° from a": 1.41, "at 35° from b": 1.76}, "birefringence_at_long_wavelengths": 0.268, "birefringence_at_589_nm": 0.375, "abbe_number": 6.2, "onset_of_direct_absorption_at_1_per_μm_eV": 2.76, "onset_above_band_gap_eV": 0.01, "onset_of_direct_absorption_at_10_per_μm_eV": 3.04, "direct_absorption_at_589_nm_per_μm": 0, "efficiency_of_an_ideal_solar_cell_0.5_μm_thick_by_direct_absorption_percent": 6.8}, "ground_state": {"method": "r²SCAN", "program": "dft", "energy_above_hull_meV_per_atom": 64, "magnetic_order": "ferromagnetic", "kind_of_order_is_decided_in_this_method": false}, "notes_on_the_results": {"notes": ["Every transition is moved up by 1.75 eV, which makes the least direct gap 2.76 eV, as in HSE06. That is also its band gap, to within 0.02 eV.", "The transition across r²SCAN's least direct gap, at a point near k = (−0.31, 0.08, 0.34), is forbidden or nearly so: its Kane energy 2|p|²/m is under 0.01 eV. No transition at that point up to 3.0 eV higher has a mean Kane energy of 1 eV.", "Some polarisation reaches 1 per μm at 2.76 eV, and at 3.03 eV all of them do, a spread of 0.27 eV. The first polarisation lies at 43° from a and the last at 18° from a, 45° apart. In between, the strongest absorption falls back to 0.50 per μm, at 2.94 eV.", "Up to 10 eV, the mean ε₂, smoothed by 0.1 eV, has peaks of 1.3 at 3.5 eV, 1.2 at 5.1 eV, 0.71 at 5.6 eV and 0.12 at 6.9 eV.", "Sunlight (AM1.5G) offers 3.6 mA/cm² above the band gap of 2.75 eV, of which a film 500 nm thick on a mirror, with no reflection at its front, absorbs 3.0. With only the radiative loss of a perfect absorber with that gap, a film's efficiency would be 6.8%. That is as uncertain as the absorption near the edge.", "The shift exceeds the gap that it corrects, so the strength of the absorption near the edge is uncertain. Where that absorption is strong, the index is uncertain too, even at long wavelengths. In a magnet one shift for all transitions is crude, and those within an ion's own shell, which colour many such crystals, are missing.", "The remaining notes are on the crystal's structure and ground state.", "The crystal's relaxation moved far from the starting structure.", "The magnetic order is undecided, since the lowest states are too close to rank with confidence."]}, "run_times": {"this_property": ["HSE06 single point with band energies (12 atoms, 48 k-points, bands at 6 k-points, spin-polarised): 37 s on 16 vCPUs (Intel Xeon).", "r²SCAN single point with independent-particle optics (12 atoms, 240 k-points, 120-point k-mesh for the optics, 77 bands, k·p interpolation between the k-points, spin-polarised): 34 s on 16 vCPUs (Intel Xeon).", "r²SCAN single point with independent-particle optics (12 atoms, 240 k-points, 1 k-point for the optics, 16 empty bands, spin-polarised): 23 s on 16 vCPUs (Intel Xeon).", "Together these used 25 vCPU-minutes."]}}